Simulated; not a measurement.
{"property": "formation energy and charge levels of a defect in a 2D semiconductor or insulator", "host": "monolayer HfS₂ (1T)", "formula": "HfS2", "defect": "an adatom of Sc", "symbol": "Sc_ad", "series": ["Adatoms on monolayer HfS₂, with what is put in changing", "Monolayers with Sc as an adatom, with the host changing"], "method": "Plane-wave PAW DFT in our DFT code, on a free-standing monolayer that repeats only in its plane, with no symmetry and no vibrations. r²SCAN+rVV10 made 90 rough relaxations in a cell of 36 sites at one k-point, from different sites, remade bonds, random moves and net spins, and from the lowest neutral shapes among 120 relaxations in a learned potential. The search had no starts from the learned potential PET-MAD. In 3,051 other cases its starts gave a neutral form over 0.1 eV (4% of a typical gap) below the other first starts' in 1.0%, and such a form of another defect in 2.4%. That test covered only neutral states. r²SCAN+rVV10 relaxed the lowest few at each charge in the main cell of 108 sites at Γ, and HSE06, which has no dispersion here, relaxed the lowest few of those, and each charge's shape at the next. r²SCAN+rVV10 also tried HSE06's lowest. rev-vdW-DF2 relaxed only r²SCAN+rVV10's lowest, or failing that HSE06's. Each of these three functionals has its own lattice, which is held. Forces were brought under 0.025 eV/Å. The charges from −2 to +2 were tried. The screened hybrid is a single point on HSE06's structure. It is r²SCAN with a share of exact exchange that follows the sheet's calculated screening, from 10% at short range to 100% at long range. Spin–orbit coupling is only in the values that name it, which are single points with any moment along the normal. Each listed charge's lowest state in the main cell was tested by our DFT code's search for lower electronic states. A charged cell is corrected to a lone defect by our own form of the dielectric-slab correction (after Komsa and others, Phys. Rev. X 4, 031044), with r²SCAN+rVV10's static polarisabilities and the far atoms' potentials.", "lab_check_and_known_error": "This kind missed its lab check for levels, sites and ionisation energies, and passed it for the type of doping. The levels were measured by tunnelling in Mo and W dichalcogenides on substrates, while these sheets are free, and are themselves uncertain by 0.1 to 0.35 eV. With spin–orbit shifts added, HSE06's one-electron levels missed 21 measured depths by 0.30 eV on average (14% of the gap, against a mark of 10%), mostly by being shallower, and ordered 87% of clearly different pairs rightly. Its charge transition levels missed 12 by 0.29 eV (15%), the screened hybrid's by 0.27 (14%), and both ordered only 55% rightly. HSE06 had the measured type of doping in 24 of 26 cases, and the site, shape or spin in 10 of 14, some of them measured on thicker crystals, and two hosts' ionisation energies missed by 3% on average. Before doubtful measurements were set aside those were 25 of 29, 10 of 15 and, for three hosts, 6%. No formation energy was checked against a measurement. In r²SCAN+rVV10, and mostly in Mo and W dichalcogenides, a cell about twice as large moved formation energies and levels by 0.02 eV on average (under 1% of the mean energy or gap), though a shallow carrier's can move by 0.2. In that functional VASP repeated 49 formation energies to 0.02 eV on average (0.7% of their mean size), and 99 levels to under 0.01 eV (0.3% of the gap). In 59 cases from across this kind, a search with three times the starts found an HSE06 state that was over 0.1 eV lower (4% of a typical gap) at 10 of 195 charges, by up to 0.85 eV, though at none in a Mo or W dichalcogenide.", "definitions": "A defect counts as named while its guests stay near their sites and no other atom leaves its own by most of a bond. Other defects of the same atoms, such as swaps, weren't searched in full. Charge transition levels are thermodynamic, between the lowest shapes and spins found at each charge, and include the weakly screened energy of charging a sheet in vacuum. Of the band gaps, only the screened hybrid's and G₀W₀'s have that energy too, so a level just beyond another method's edge (a negative depth) can be inside a free sheet's gap. The screened hybrid's depths can be a few tenths of an eV too large, as its gap is mostly wider than G₀W₀'s and lacks spin–orbit coupling. A substrate or a dielectric would narrow the gap, and make donors and acceptors shallower. A carrier spreads over the cell if its mean weight on the outer half of the atoms is over 60% of that on all. A charge that is only such a carrier isn't counted, and a method that doesn't hold a charge has no value for its levels. A defect that is positive at mid-gap acts as a donor, and one that is negative as an acceptor, while a neutral one may still be a deep trap. There two charges are given where a level lies within 0.1 eV, and a neutral defect's spread carrier counts as given up. The screening length is 2π times the in-plane polarisability. One-electron levels are Kohn–Sham eigenvalues above that method's valence band, aligned by the far atoms with no charge correction. They're among the ten bands on either side of the last filled one, less those that spread over the cell. Without spin or spin–orbit coupling each holds two electrons. HSE06's solid reservoirs have r²SCAN+rVV10's cells, which are scaled to its own minimum unless they hold layers, chains or molecules. In a limit that is rich in one of the host's elements, the monolayer sets the other's, and no further compound is considered. A method in which the monolayer is unstable against its elements has no such limits. Heights count from the bent sheet, and nearest atoms are in Å from the defect's middle, with z along the normal. Moments are Hirshfeld's. A small v is a vacancy.", "notes": ["The charge +3 wasn't tried, and may be stable too.", "In HSE06 the charge -1 is stable over less than 0.15 eV, which is within the method's error.", "In the screened hybrid the charge -2 is stable over less than 0.15 eV, which is within the method's error."], "host_values": {"lattice_constants_Å": {"HSE06": [3.649], "r²SCAN+rVV10": [3.633], "rev-vdW-DF2": [3.629]}, "bonds_in_HSE06_Å": {"Hf–S": [2.55]}, "band_gap_eV": {"HSE06": 2.18, "screened hybrid": 3.05, "r²SCAN+rVV10": 1.63, "rev-vdW-DF2": 1.22, "r²SCAN+rVV10 with spin–orbit coupling": 1.56, "G₀W₀ from r²SCAN, on HSE06's structure": 3.04}, "valence_band_from_the_vacuum_eV": {"HSE06": -7.06, "screened hybrid": -7.5, "r²SCAN+rVV10": -6.71, "rev-vdW-DF2": -6.52, "r²SCAN+rVV10 with spin–orbit coupling": -6.64}, "static_screening_length_in_r²SCAN+rVV10_Å": 101.8, "carriers_trapped_by_the_perfect_sheet": {"about": "In the same cells and methods, the sheet with no defect was searched for a pair of holes or of electrons that traps itself, from joined atoms and broken bonds, and in HSE06 for a single carrier, from a few distortions. A positive depth means that they are lower trapped than in the band, and a negative one that the state is metastable. No barrier to trapping was calculated, and none of this was checked against a measurement.", "states": [{"carriers": "two holes", "structure_in_HSE06": "Of the host's atoms, these have drawn together: S–S from 3.65 to 2.09 Å. Of the host's atoms, these have drawn apart: Hf–S from 2.55 to 3.66 Å (×2). The sheet bends by 0.2 Å across the cell.", "transition": "(+2/0)", "above_the_valence_band_eV": {"HSE06": -0.27, "screened hybrid": 0.06, "r²SCAN+rVV10": -0.7}}]}, "formation_energy_eV_per_formula_unit": {"HSE06": -5.32, "r²SCAN+rVV10": -5.21, "rev-vdW-DF2": -4.72}}, "formation_energy_when_neutral_eV": {"caution": "Some of these results are doubtful; see the notes after them.", "from hcp Sc": {"HSE06": -0.12, "r²SCAN+rVV10": -0.32, "rev-vdW-DF2": -0.52}, "notes_on_the_results": {"caution": ["The defect overlaps its images, so this value depends on the cell's size. In r²SCAN+rVV10 it moves by +0.19 eV from Γ to the zone's boundary."]}}, "energy_released_as_the_free_neutral_atom_joins_the_sheet_eV": {"HSE06": 3.67, "r²SCAN+rVV10": 4.49, "rev-vdW-DF2": 4.64}, "charge_with_the_Fermi_level_at_mid_gap": {"HSE06": "+2", "screened hybrid": "+2", "r²SCAN+rVV10": "+2 or +1", "rev-vdW-DF2": "+1"}, "charges_stable_within_the_gap": {"HSE06": [2, 1, 0, -1], "screened hybrid": [2, 1, 0, -1, -2]}, "charge_transition_levels": [{"transition": "(+2/+1)", "caution": "Some of these results are doubtful; see the notes after them.", "from_the_vacuum_eV": {"HSE06": -5.76, "screened hybrid": -5.79, "r²SCAN+rVV10": -5.87, "rev-vdW-DF2": -6.02, "r²SCAN+rVV10 with spin–orbit coupling": -5.86}, "above_the_valence_band_eV": {"HSE06": 1.3, "screened hybrid": 1.7, "r²SCAN+rVV10": 0.84, "rev-vdW-DF2": 0.5, "r²SCAN+rVV10 with spin–orbit coupling": 0.78}, "below_the_conduction_band_eV": {"HSE06": 0.88, "screened hybrid": 1.35, "r²SCAN+rVV10": 0.79, "rev-vdW-DF2": 0.72, "r²SCAN+rVV10 with spin–orbit coupling": 0.79}, "notes_on_the_results": {"caution": ["The defect overlaps its images, so this value depends on the cell's size. In r²SCAN+rVV10 it moves by +0.13 eV from Γ to the zone's boundary."]}}, {"transition": "(+1/0)", "from_the_vacuum_eV": {"HSE06": -5.41, "screened hybrid": -5.43, "r²SCAN+rVV10": -5.51, "rev-vdW-DF2": -5.65, "r²SCAN+rVV10 with spin–orbit coupling": -5.5}, "above_the_valence_band_eV": {"HSE06": 1.65, "screened hybrid": 2.06, "r²SCAN+rVV10": 1.2, "rev-vdW-DF2": 0.87, "r²SCAN+rVV10 with spin–orbit coupling": 1.14}, "below_the_conduction_band_eV": {"HSE06": 0.54, "screened hybrid": 0.99, "r²SCAN+rVV10": 0.42, "rev-vdW-DF2": 0.36, "r²SCAN+rVV10 with spin–orbit coupling": 0.42}}, {"transition": "(0/-1)", "from_the_vacuum_eV": {"HSE06": -4.93, "screened hybrid": -4.93, "r²SCAN+rVV10": -5.01, "rev-vdW-DF2": -5.22, "r²SCAN+rVV10 with spin–orbit coupling": -5.0}, "above_the_valence_band_eV": {"HSE06": 2.13, "screened hybrid": 2.56, "r²SCAN+rVV10": 1.7, "rev-vdW-DF2": 1.3, "r²SCAN+rVV10 with spin–orbit coupling": 1.64}, "below_the_conduction_band_eV": {"HSE06": 0.05, "screened hybrid": 0.49, "r²SCAN+rVV10": -0.07, "rev-vdW-DF2": -0.07, "r²SCAN+rVV10 with spin–orbit coupling": -0.07}}, {"transition": "(-1/-2)", "caution": "Some of these results are doubtful; see the notes after them.", "from_the_vacuum_eV": {"HSE06": -4.51, "screened hybrid": -4.5, "r²SCAN+rVV10": -4.62, "rev-vdW-DF2": -4.82, "r²SCAN+rVV10 with spin–orbit coupling": -4.61}, "above_the_valence_band_eV": {"HSE06": 2.55, "screened hybrid": 3.0, "r²SCAN+rVV10": 2.09, "rev-vdW-DF2": 1.7, "r²SCAN+rVV10 with spin–orbit coupling": 2.03}, "below_the_conduction_band_eV": {"HSE06": -0.37, "screened hybrid": 0.06, "r²SCAN+rVV10": -0.46, "rev-vdW-DF2": -0.48, "r²SCAN+rVV10 with spin–orbit coupling": -0.46}, "notes_on_the_results": {"caution": ["The defect overlaps its images, so this value depends on the cell's size. In r²SCAN+rVV10 it moves by +0.14 eV from Γ to the zone's boundary."]}}], "agreement_of_the_methods": "HSE06, r²SCAN+rVV10 and rev-vdW-DF2 agree on the sign of the formation energy from the elements, and span 0.40 eV, or 77% of the largest. HSE06, screened hybrid, r²SCAN+rVV10 and rev-vdW-DF2 disagree on its charge at mid-gap, though a level lies close to there. From the vacuum, the 4 functionals' (+2/+1) levels span 0.26 eV, or 12% of HSE06's gap. From the vacuum, the 4 functionals' (+1/0) levels span 0.24 eV, or 11% of HSE06's gap. From the vacuum, the 4 functionals' (0/-1) levels span 0.29 eV, or 13% of HSE06's gap. From the vacuum, the 4 functionals' (-1/-2) levels span 0.32 eV, or 15% of HSE06's gap.", "states": [{"charge": 2, "method": "HSE06", "net_spin_μB": 1, "structure": "One Sc lies 1.23 Å beyond the sheet's outer plane of atoms, in line with a site of S on the sheet's far side along the normal, with 3 S at 2.41 Å and 3 Hf at 3.36 and 3.59 (×2) Å.", "largest_moments_μB": ["Sc 0.50", "Hf 0.14"], "Bader_charges_e": ["Sc +1.68"], "one_electron_levels_in_the_gap_eV": {"HSE06": ["1.27: up, filled, 44% on Sc, 33% on S, 23% on Hf"], "r²SCAN+rVV10 with spin–orbit coupling": ["1.15: filled", "1.44 (×3): empty"]}, "charge_correction_eV": 2.29, "nearest_atoms": ["Sc 0.00 0.00 2.59", "S 1.77 1.15 1.42", "S -0.11 -2.11 1.42", "S -1.83 1.06 1.42", "Hf 1.78 -1.03 -0.07", "Hf -0.07 2.24 -0.22", "Hf -1.97 -1.06 -0.22"], "next_states_found": [{"higher_by_eV": {"HSE06": 0.01}, "net_spin_μB": 1, "structure": "One Sc lies 1.34 Å beyond the sheet's outer plane of atoms, in line with a site of Hf along the normal, with 3 S at 2.46 Å and 1 Hf at 2.98 Å."}]}, {"charge": 1, "method": "HSE06", "net_spin_μB": 2, "structure": "One Sc lies 1.14 Å beyond the sheet's outer plane of atoms, in line with a site of S on the sheet's far side along the normal, with 3 S at 2.41 Å and 3 Hf at 3.33 (×2) and 3.55 Å.", "largest_moments_μB": ["Sc 0.60", "Hf 0.23", "Hf 0.23", "Hf 0.13", "S 0.09", "Hf 0.05", "Hf 0.05"], "Bader_charges_e": ["Sc +1.63"], "one_electron_levels_in_the_gap_eV": {"HSE06": ["1.37: up, filled, 37% on S, 32% on Hf, 31% on Sc", "1.45: up, filled, 39% on Hf, 38% on S, 22% on Sc", "2.04: up, empty, 52% on Hf, 42% on S, 6% on Sc", "2.09 (×2): down, empty, 54% on Hf, 42% on S"], "r²SCAN+rVV10 with spin–orbit coupling": ["1.18 (×2): filled", "1.41: empty", "1.46 (×2): empty"]}, "charge_correction_eV": 0.67, "nearest_atoms": ["Sc 0.00 0.00 2.54", "S -1.86 1.07 1.46", "S 1.91 0.99 1.44", "S 0.10 -2.15 1.45", "Hf -1.79 -1.09 -0.06", "Hf 0.04 2.10 -0.06", "Hf 1.94 -1.12 -0.21"], "next_states_found": [{"higher_by_eV": {"HSE06": 0.04}, "net_spin_μB": 2, "structure": "One Sc lies 1.15 Å beyond the sheet's outer plane of atoms, in line with a site of S on the sheet's far side along the normal, with 3 S at 2.41 Å and 3 Hf at 3.28 and 3.47 (×2) Å."}, {"higher_by_eV": {"HSE06": 0.06}, "net_spin_μB": 0, "structure": "One Sc lies 1.14 Å beyond the sheet's outer plane of atoms, in line with a site of S on the sheet's far side along the normal, with 3 S at 2.40 (×2) and 2.41 Å and 3 Hf at 3.33 (×2) and 3.55 Å. Its moments are opposed (a broken-symmetry state), so this isn't a true gap between multiplets."}]}, {"charge": 0, "method": "HSE06", "net_spin_μB": 3, "structure": "One Sc lies 1.09 Å beyond the sheet's outer plane of atoms, in line with a site of S on the sheet's far side along the normal, with 3 S at 2.41 Å and 3 Hf at 3.32 Å.", "largest_moments_μB": ["Sc 0.69", "Hf 0.27", "Hf 0.27", "Hf 0.27", "Hf 0.14", "Hf 0.14", "Hf 0.14"], "Bader_charges_e": ["Sc +1.58"], "one_electron_levels_in_the_gap_eV": {"HSE06": ["1.34: up, filled, 39% on S, 37% on Hf, 25% on Sc", "1.45 (×2): up, filled, 43% on Hf, 38% on S, 19% on Sc", "2.09 (×3): down, empty, 54% on Hf, 42% on S, 5% on Sc"], "r²SCAN+rVV10 with spin–orbit coupling": ["1.11: filled", "1.18 (×2): filled", "1.47 (×3): empty"]}, "nearest_atoms": ["Sc 0.00 0.00 2.52", "S -1.89 1.09 1.49", "S 1.89 1.09 1.49", "S 0.00 -2.18 1.49", "Hf 1.83 -1.06 -0.04", "Hf 0.00 2.11 -0.04", "Hf -1.83 -1.06 -0.04"], "next_states_found": [{"higher_by_eV": {"HSE06": 0.08}, "net_spin_μB": 1, "structure": "One Sc lies 1.09 Å beyond the sheet's outer plane of atoms, in line with a site of S on the sheet's far side along the normal, with 3 S at 2.40 Å and 3 Hf at 3.31 (×2) and 3.34 Å."}]}, {"charge": -1, "method": "HSE06", "net_spin_μB": 2, "structure": "One Sc lies 1.06 Å beyond the sheet's outer plane of atoms, in line with a site of S on the sheet's far side along the normal, with 3 S at 2.40 Å and 3 Hf at 3.23 Å.", "largest_moments_μB": ["Sc 0.41", "Hf 0.20", "Hf 0.20", "Hf 0.20", "Hf 0.10", "Hf 0.10", "Hf 0.10"], "Bader_charges_e": ["Sc +1.52"], "one_electron_levels_in_the_gap_eV": {"HSE06": ["1.35: up, filled, 44% on Hf, 38% on S, 18% on Sc", "1.47 (×2): up, filled, 44% on Hf, 38% on S, 18% on Sc", "1.56: down, filled, 44% on Hf, 38% on S, 18% on Sc", "2.07 (×2): down, empty, 53% on Hf, 41% on S, 6% on Sc"], "r²SCAN+rVV10 with spin–orbit coupling": ["1.12: filled", "1.18 (×2): filled", "1.28: filled", "1.45 (×2): empty"]}, "charge_correction_eV": 0.28, "nearest_atoms": ["Sc 0.00 0.00 2.48", "S 1.91 1.10 1.52", "S 0.00 -2.20 1.52", "S -1.91 1.10 1.52", "Hf 0.00 2.02 -0.03", "Hf 1.75 -1.01 -0.03", "Hf -1.75 -1.01 -0.03"], "next_states_found": [{"higher_by_eV": {"HSE06": 0.05}, "net_spin_μB": 0, "structure": "One Sc lies 1.06 Å beyond the sheet's outer plane of atoms, in line with a site of S on the sheet's far side along the normal, with 3 S at 2.40 Å and 3 Hf at 3.24 Å."}, {"higher_by_eV": {"HSE06": 0.11}, "net_spin_μB": 0, "structure": "One Sc lies 1.07 Å beyond the sheet's outer plane of atoms, in line with a site of S on the sheet's far side along the normal, with 3 S at 2.38 and 2.40 (×2) Å and 3 Hf at 3.21 (×2) and 3.39 Å."}]}, {"charge": -2, "method": "HSE06", "net_spin_μB": 1, "structure": "One Sc lies 1.05 Å beyond the sheet's outer plane of atoms, in line with a site of S on the sheet's far side along the normal, with 3 S at 2.39 Å and 3 Hf at 3.20 (×2) and 3.23 Å.", "largest_moments_μB": ["Hf 0.20", "Sc 0.19", "Hf 0.07", "Hf 0.07", "Hf 0.06"], "Bader_charges_e": ["Sc +1.50"], "one_electron_levels_in_the_gap_eV": {"HSE06": ["1.41: up, filled, 45% on Hf, 38% on S, 17% on Sc", "1.57: up, filled, 47% on Hf, 37% on S, 16% on Sc", "1.65: up, filled, 48% on Hf, 37% on S, 15% on Sc", "1.53: down, filled, 45% on Hf, 37% on S, 18% on Sc", "1.73: down, filled, 49% on Hf, 38% on S, 13% on Sc", "2.08: down, empty, 53% on Hf, 41% on S, 6% on Sc"], "r²SCAN+rVV10 with spin–orbit coupling": ["1.15: filled", "1.23 (×2): filled", "1.28: filled", "1.35: filled", "1.45: empty"]}, "charge_correction_eV": 1.53, "nearest_atoms": ["Sc 0.00 0.00 2.47", "S -1.89 1.09 1.50", "S 1.92 1.07 1.53", "S 0.03 -2.20 1.54", "Hf 0.02 2.00 -0.01", "Hf -1.72 -1.03 -0.01", "Hf 1.76 -1.02 -0.04"]}], "lowest_neutral_shapes_of_the_search": [{"method": "r²SCAN+rVV10, roughly, in the small cell", "above_the_lowest_eV": 0.0, "net_spin_μB": 3, "structure": "One Sc lies 1.10 Å beyond the sheet's outer plane of atoms, in line with a site of S on the sheet's far side along the normal, with 3 S at 2.41 Å and 3 Hf at 3.30 and 3.32 (×2) Å."}, {"method": "r²SCAN+rVV10, roughly, in the small cell", "above_the_lowest_eV": 0.49, "net_spin_μB": 1, "structure": "One Sc lies 1.28 Å beyond the sheet's outer plane of atoms, in line with a site of Hf along the normal, with 3 S at 2.45 Å and 1 Hf at 2.85 Å."}], "run_times": ["r²SCAN+rVV10 single point in our DFT code (36 atoms): 14 s on 4 vCPUs (AMD EPYC).", "r²SCAN+rVV10 rough relaxations of the search, up to eight in turn, in our DFT code, 17 runs (37 atoms): 62 to 5,311 s each on 4 vCPUs (AMD EPYC 9755).", "relaxations with a learned potential, and not DFT (37 atoms): 4 s on one shared H100.", "r²SCAN+rVV10 single point in our DFT code, 7 runs (108 to 109 atoms): 43 to 225 s each on 16 vCPUs (AMD EPYC, AMD EPYC 9755, Intel Xeon 6975P-C).", "r²SCAN+rVV10 relaxation in our DFT code, 14 runs (109 atoms): 150 to 544 s each on 16 vCPUs (AMD EPYC 9755, Intel Xeon 6975P-C).", "HSE06 single point in our DFT code (108 atoms): 17 s on one H200.", "HSE06 relaxation in our DFT code, 16 runs (109 atoms): 17 to 42 s each on one H100.", "HSE06 search for a lower electronic state in our DFT code, 6 runs (109 atoms): 37 to 51 s each on one H100.", "r²SCAN+rVV10 search for a lower electronic state in our DFT code, 8 runs (109 atoms): 461 to 1,027 s each on 16 vCPUs (AMD EPYC 9755, Intel Xeon 6975P-C).", "screened hybrid single point in our DFT code (108 atoms): 38 s on one H200.", "screened hybrid single point with a search for a lower electronic state in our DFT code, 5 runs (109 atoms): 113 to 144 s each on one H100.", "rev-vdW-DF2 single point in our DFT code (108 atoms): 30 s on 16 vCPUs (AMD EPYC).", "rev-vdW-DF2 relaxation with a search for a lower electronic state in our DFT code, 5 runs (109 atoms): 332 to 413 s each on 16 vCPUs (AMD EPYC 9755).", "r²SCAN+rVV10 spin–orbit single point in our DFT code (108 atoms): 22 s on one H100.", "r²SCAN+rVV10 spin–orbit single point with a search for a lower electronic state in our DFT code, 5 runs (109 atoms): 38 to 40 s each on one H100."]}